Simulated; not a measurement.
{"formula": "SrPb3Se4", "space_group": "I4/mmm", "property": "spin–orbit splittings at the band edges", "method": {"name": "r²SCAN with spin–orbit coupling", "program": "dft", "known_error": "In our tests on 11 semiconductors with no atom heavier than tellurium, r²SCAN's split-off energies were typically 5% under the measured ones (in Carrier and Wei, arXiv:cond-mat/0403409), while its gaps are usually too narrow, and its spin splittings have had only one test against measurement (Sakano et al., arXiv:1205.3005)."}, "notes": ["The bands, and so the gap, were made self-consistent with spin–orbit coupling, with no atom moved.", "The crystal has an inversion, which with time reversal keeps every level twofold, so no band's spins are split.", "Coordinates of k are in the reciprocal axes of the conventional cell.", "The remaining notes are on the crystal's structure and ground state.", "The ground state's two gaps alone don't show whether spin–orbit coupling has inverted the bands.", "Without spin–orbit coupling, the gap in r²SCAN+rVV10 of a compound of Pb, Bi or Po can be far wider than the real one, as it is in PbTe and Bi₂Te₃.", "With spin–orbit coupling a gap in r²SCAN+rVV10 is usually too narrow, unless the bands are inverted, so it needn't be nearer the real one than the gap without."], "caution": "Some of these results are doubtful; see the notes after them.", "values": {"r²SCAN_gap_without_the_coupling_eV": 0.97, "r²SCAN_gap_with_the_coupling_eV": 0.23, "valence_top_at": "zone-boundary point k = (0.5, 0.5, 0)", "conduction_bottom_at": "zone-boundary point k = (0.5, 0.5, 0)", "valence_spin_splitting_meV": 0, "valence_spin_splitting_coefficient_α_eV_Å": 0, "conduction_spin_splitting_meV": 0, "conduction_spin_splitting_coefficient_α_eV_Å": 0}, "structure": {"cell": {"a": 6.166, "c": 12.347}, "sites": [["Sr", "2a", 0, 0, 0], ["Pb", "2b", 0, 0, 0.5], ["Pb", "4d", 0, 0.5, 0.25], ["Se", "4c", 0, 0.5, 0], ["Se", "4e", 0, 0, 0.2509]], "relaxed_in": "r²SCAN+rVV10", "starting_structure": "a guess, made by putting other elements into another crystal's structure, and relaxing or resizing it with learned potentials"}, "ground_state": {"method": "r²SCAN+rVV10", "program": "dft", "energy_above_hull_meV_per_atom": 2, "magnetic_order": "none"}, "notes_on_the_results": {"notes": ["In so narrow a gap the coupling may have inverted the bands, which this calculation doesn't check.", "Without the coupling, neither edge is a threefold level that lies clear of the other bands, so no split-off energy is given."]}, "run_times": {"this_property": ["r²SCAN single point, 2 runs (8 atoms): 7 s (36 k-points) and 12 s (200 k-points) on 4 vCPUs (Intel Xeon).", "r²SCAN single point with band energies, 2 runs (8 atoms, 36 k-points): 11 s (bands at 19 k-points) and 17 s (bands at 50 k-points) on 4 vCPUs (Intel Xeon).", "r²SCAN+SOC single point with band energies (8 atoms, 36 k-points, with a search for the band edges over many further k-points): 9 s on 16 vCPUs (Intel Xeon).", "Together these used 5.5 vCPU-minutes."]}}